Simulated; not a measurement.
{"material": "Pd₅In₃ on GaN(000-1)", "family": "contacts to nitride semiconductors", "design": {"semiconductor": "GaN", "face": "(000-1)", "contact": "Pd5In3"}, "name": "Pd₅In₃ on GaN(000-1)", "semiconductor": "GaN", "semiconductor_face": "(000-1)", "contact": "Pd5In3", "contact_structure": "relaxed from COD 1539292", "contact_space_group": "Pbam", "spin": "none, so any magnetic order is left out", "terminating_element": null, "segregated_element": null, "method": "Periodic cells of alternating semiconductor and contact, each with two interfaces and its own orientation of the contact, which takes the strain. The learned potential PET-MAD chose each cell's endings and arrangement. Our DFT code then relaxed all but the semiconductor's middle in r²SCAN (PAW, 480 eV). A barrier joins r²SCAN's Fermi level to the bulk's HSE06 band edges through the electrostatic potential in that middle, with spin–orbit coupling in the valence edge. It is the named face's, and the interface energy is the mean of that face's and the opposite one's. The interface energy is against the bulk semiconductor and the strained contact, whose strain energy is the learned potential's, at the chemical potentials given, which are in the middle of any range that is left free, and against the pure element for any added atoms. That with no reservoir has each cell at the potentials that favour it least, of those that the two crystals allow. A relaxation has settled once its forces are under 0.12 eV/Å and the next step promises under 0.03 eV, or once they are under 0.35 eV/Å and two steps have gained under 0.03 eV.", "check_against_measurements": {"summary": "This method failed its comparison with measurements on such contacts. Against published electron barriers of 13 contacts on GaN and AlN, it was 1.16 eV off (root mean square), though studies of n-type and p-type layers differ by more than that among themselves. Within one study, the difference between two contacts was 1.00 eV off, which is worse than the 0.42 eV of predicting none. AlGaN₂, BN, most compounds and interface energies are unchecked. That comparison came before the search was made to favour stoichiometric faces, and a rerun of most of its cases was still worse than predicting none. The calculated gaps of GaN and AlN are 3.15 and 5.61 eV, against a measured 3.43 (Liu et al., MRS Proceedings) and 6.02 (Physical Review B 82, 075208, 2010). So these values are this method's, and aren't known to be a real contact's.", "properties": {}}, "notes": ["with one cell, the barrier is that of the arrangement found, and another search could give a different one", "on this polar face the barrier is rough, as the potential's slope in the semiconductor's middle is followed in a straight line to the face", "every interface is clean and at 0 K; the search lets the outer 3 to 4 Å of each crystal mix, which for a reactive metal can take up most or all of the contact, as that may be only 11 Å thick", "the search is short and can miss the lowest arrangement, and the barriers have no image lowering or band bending", "the k-mesh is shifted to leave out the zone's centre, so states at a band's very edge aren't sampled; a negative barrier means that the Fermi level lies in the band, and its size is rough", "VASP supplied the band edges' small steps from the k-mesh to the true extrema, and the spin–orbit shift", "in choosing the cells, any more or less N than a stoichiometric face has was priced at whichever end of the semiconductor's range of chemical potentials favours it least", "the search could add or remove outer atoms, so the element that meets the contact needn't be the one that usually ends this face"], "electron_barrier_eV": 2.26, "hole_barrier_eV": 0.89, "hse06_band_gap_eV": 3.15, "interface_energy_J_per_m2": 1.75, "interface_energy_with_no_reservoir_J_per_m2": 1.86, "values_are": "means over the cells", "cells_without_a_result": 0, "barrier_standard_error_eV": 0.27, "barrier_standard_error_is": "from the 0.27 eV by which such a contact's cells usually scatter", "chemical_potentials_against_the_elements_eV": {"Ga": -0.65, "N": -0.65, "Pd": -0.47, "In": -0.78}, "cells": [{"contact_face": "(010)", "contact_strains_percent": [0.2, -2.4], "area_angstrom2": 70.4, "formula": "Ga72In33N72Pd57", "electron_barrier_eV": 2.26, "hole_barrier_eV": 0.89, "interface_energy_J_per_m2": 1.75, "rough_electron_barrier_at_the_opposite_face_eV": 1.08, "k_mesh": [6, 2, 1], "largest_force_eV_per_angstrom": 0.064, "relaxation_settled": true, "thickest_mixed_layer_angstrom": 0.0, "contact_atoms": 90, "contact_atoms_over_3.6_angstrom_from_the_semiconductors": 70, "structure_from_the_learned_potential": {"lattice_angstrom": [[4.783, 2.761, 0.0], [-6.377, 11.045, 0.0], [-0.82, -2.958, 44.997]], "species": ["In", "Pd", "Pd", "In", "In", "Pd", "Pd", "Pd", "Pd", "In", "In", "In", "Pd", "Pd", "Pd", "Pd", "Pd", "Pd", "Ga", "Ga", "Ga", "Ga", "Ga", "Ga", "Ga", "Ga", "N", "N", "N", "N", "N", "N", "N", "N", "Ga", "Ga", "Ga", "Ga", "Ga", "Ga", "Ga", "Ga", "N", "N", "N", "N", "N", "N", "N", "N", "Ga", "Ga", "Ga", "Ga", "Ga", "Ga", "Ga", "Ga", "N", "N", "N", "N", "N", "N", "N", "N", "Ga", "Ga", "Ga", "Ga", "Ga", "Ga", "Ga", "Ga", "N", "N", "N", "N", "N", "N", "N", "N", "Ga", "Ga", "Ga", "Ga", "Ga", "Ga", "Ga", "Ga", "N", "N", "N", "N", "N", "N", "N", "N", "Ga", "Ga", "Ga", "Ga", "Ga", "Ga", "Ga", "Ga", "N", "N", "N", "N", "N", "N", "N", "N", "Ga", "Ga", "Ga", "Ga", "Ga", "Ga", "Ga", "Ga", "N", "N", "N", "N", "N", "N", "N", "N", "Ga", "Ga", "Ga", "Ga", "Ga", "Ga", "Ga", "Ga", "N", "N", "N", "N", "N", "N", "N", "N", "Ga", "Ga", "Ga", "Ga", "Ga", "Ga", "Ga", "Ga", "N", "N", "N", "N", "N", "N", "N", "N", "In", "In", "In", "Pd", "Pd", "Pd", "Pd", "Pd", "Pd", "In", "In", "In", "Pd", "Pd", "Pd", "Pd", "Pd", "Pd", "In", "In", "In", "Pd", "Pd", "Pd", "In", "In", "In", "Pd", "Pd", "Pd", "Pd", "Pd", "Pd", "In", "In", "In", "Pd", "Pd", "Pd", "Pd", "Pd", "Pd", "In", "In", "In", "Pd", "Pd", "Pd", "In", "In", "In", "Pd", "Pd", "Pd", "Pd", "Pd", "Pd", "In", "In", "In", "Pd", "Pd", "Pd", "Pd", "Pd", "Pd", "In", "In", "In", "Pd", "Pd", "Pd"], "cartesian_positions_angstrom": [[-1.624, 10.149, -15.497], [-1.88, 5.11, -15.526], [0.264, 1.398, -15.523], [0.518, 6.485, -15.516], [2.653, 2.789, -15.513], [-4.009, 8.77, -15.468], [0.713, 4.133, -14.2], [-1.403, 7.797, -14.135], [-3.551, 11.517, -14.132], [-1.625, 2.786, -13.85], [-3.754, 6.486, -13.751], [-5.858, 10.131, -13.753], [-1.253, 10.361, -12.797], [0.909, 6.69, -12.821], [3.029, 3.029, -12.814], [-1.457, 5.295, -12.776], [0.628, 1.676, -12.768], [-3.543, 9.038, -12.739], [-1.596, 8.322, -10.816], [-3.156, 11.018, -10.813], [-0.023, 0.046, -10.739], [-3.156, 5.476, -10.74], [-0.005, 5.533, -10.696], [1.604, 2.746, -10.684], [-0.004, 11.041, -10.679], [-1.572, 2.757, -10.678], [-1.607, 6.486, -10.082], [0.024, 9.172, -10.092], [-4.75, 11.926, -10.08], [-1.609, 11.997, -10.09], [-3.179, 9.204, -10.04], [0.01, 3.686, -10.058], [1.612, 6.412, -10.022], [3.175, 3.697, -10.007], [0.001, 9.191, -8.113], [-1.603, 11.967, -8.11], [-1.602, 6.457, -8.102], [-4.772, 11.945, -8.099], [-3.184, 9.202, -8.079], [0.002, 3.68, -8.075], [1.596, 6.436, -8.058], [3.188, 3.679, -8.049], [-0.006, 11.037, -7.486], [-1.59, 8.285, -7.465], [-3.182, 11.042, -7.464], [-3.187, 5.523, -7.471], [-0.011, 5.524, -7.468], [1.591, 2.745, -7.466], [-6.371, 11.039, -7.466], [-1.59, 2.761, -7.449], [-4.784, 8.281, -5.515], [-3.185, 11.045, -5.502], [-3.188, 5.526, -5.506], [-1.591, 8.284, -5.503], [-1.592, 2.762, -5.489], [-0.004, 5.524, -5.502], [0.005, -0.004, -5.502], [1.593, 2.755, -5.5], [-1.592, 11.963, -4.876], [-4.781, 11.961, -4.874], [0.001, 9.204, -4.877], [-3.19, 9.201, -4.88], [1.592, 6.444, -4.877], [-1.596, 6.443, -4.875], [3.189, 3.677, -4.877], [0.003, 3.682, -4.874], [-1.594, 11.965, -2.917], [-4.783, 11.965, -2.917], [0.0, 9.204, -2.917], [-3.188, 9.204, -2.917], [1.594, 6.443, -2.917], [-1.594, 6.443, -2.917], [3.188, 3.682, -2.917], [0.0, 3.682, -2.917], [-4.783, 8.284, -2.277], [-3.188, 11.045, -2.277], [-3.188, 5.522, -2.277], [-1.594, 8.284, -2.277], [-1.594, 2.761, -2.277], [0.0, 5.522, -2.277], [0.0, 0.0, -2.277], [1.594, 2.761, -2.277], [-4.783, 8.284, -0.32], [-3.188, 11.045, -0.32], [-3.188, 5.522, -0.32], [-1.594, 8.284, -0.32], [-1.594, 2.761, -0.32], [0.0, 5.522, -0.32], [0.0, 0.0, -0.32], [1.594, 2.761, -0.32], [-1.594, 11.965, 0.32], [-4.783, 11.965, 0.32], [0.0, 9.204, 0.32], [-3.188, 9.204, 0.32], [1.594, 6.443, 0.32], [-1.594, 6.443, 0.32], [3.188, 3.682, 0.32], [0.0, 3.682, 0.32], [-1.594, 11.965, 2.277], [-4.783, 11.965, 2.277], [0.0, 9.204, 2.277], [-3.188, 9.204, 2.277], [1.594, 6.443, 2.277], [-1.594, 6.443, 2.277], [3.188, 3.682, 2.277], [0.0, 3.682, 2.277], [-4.783, 8.284, 2.917], [-3.188, 11.045, 2.917], [-3.188, 5.522, 2.917], [-1.594, 8.284, 2.917], [-1.594, 2.761, 2.917], [0.0, 5.522, 2.917], [0.0, 0.0, 2.917], [1.594, 2.761, 2.917], [-4.783, 8.286, 4.877], [-3.186, 11.049, 4.88], [-3.19, 5.53, 4.874], [-1.592, 8.287, 4.88], [-1.592, 2.765, 4.877], [-0.001, 5.528, 4.867], [0.003, -0.001, 4.874], [1.596, 2.762, 4.867], [-1.592, 11.969, 5.516], [-4.785, 11.97, 5.506], [0.002, 9.208, 5.516], [-3.19, 9.206, 5.501], [1.59, 6.447, 5.496], [-1.593, 6.442, 5.506], [3.188, 3.68, 5.496], [0.008, 3.688, 5.497], [3.183, 3.672, 7.452], [1.58, 6.449, 7.452], [0.028, 3.701, 7.455], [-1.592, 6.442, 7.47], [1.592, 0.929, 7.47], [0.003, 9.21, 7.487], [-1.592, 11.97, 7.487], [-3.199, 9.202, 7.465], [-1.582, 2.772, 8.008], [-1.6, 8.285, 8.068], [-3.194, 11.045, 8.07], [-0.008, 0.019, 8.102], [-3.18, 5.512, 8.103], [-0.005, 11.046, 8.118], [-0.002, 5.53, 8.115], [1.597, 2.762, 8.115], [-1.541, 2.796, 9.918], [-1.638, 8.303, 10.034], [-3.199, 11.006, 10.037], [-0.015, 0.074, 10.071], [-3.137, 5.481, 10.073], [-4.75, 8.308, 10.113], [-0.005, 5.552, 10.116], [1.613, 2.752, 10.116], [0.009, 9.174, 10.607], [-1.62, 11.998, 10.608], [-3.182, 9.212, 10.7], [0.007, 3.691, 10.665], [1.644, 6.382, 10.693], [3.157, 3.764, 10.693], [-1.605, 6.478, 10.689], [-4.762, 11.948, 10.69], [2.236, 4.987, 12.427], [-1.923, 12.346, 12.679], [0.149, 8.749, 12.68], [-2.14, 7.146, 12.709], [-4.458, 11.169, 12.711], [-0.137, 3.614, 12.798], [4.097, 3.652, 13.958], [2.01, 7.27, 13.959], [-0.126, 10.987, 14.082], [-2.611, 9.552, 14.071], [-0.415, 5.878, 14.219], [1.682, 2.248, 14.224], [1.8, 4.736, 15.319], [-2.476, 12.065, 15.353], [-0.367, 8.41, 15.353], [-4.855, 10.707, 15.48], [-2.732, 7.03, 15.481], [-0.593, 3.354, 15.524], [-0.233, 10.924, 16.738], [4.035, 3.561, 16.66], [1.901, 7.257, 16.661], [-2.555, 9.583, 16.961], [1.714, 2.229, 17.013], [-0.413, 5.914, 17.011], [-4.54, 10.887, 18.258], [-0.287, 3.53, 18.278], [-2.419, 7.213, 18.258], [-2.158, 12.272, 18.24], [2.11, 4.913, 18.22], [-0.028, 8.581, 18.242], [-4.426, 8.504, 19.525], [-0.172, 1.137, 19.51], [-2.303, 4.826, 19.511], [-1.962, 9.924, 19.854], [2.29, 2.565, 19.862], [0.166, 6.242, 19.862], [-4.226, 11.07, 21.021], [0.024, 3.708, 21.029], [-2.102, 7.39, 21.019], [-1.836, 12.452, 21.118], [2.415, 5.09, 21.113], [0.288, 8.772, 21.121], [-4.353, 8.543, 22.293], [-0.101, 1.18, 22.284], [-2.229, 4.863, 22.285], [-2.032, 9.881, 22.637], [2.218, 2.52, 22.639], [0.09, 6.204, 22.639], [-2.151, 12.268, 23.885], [2.1, 4.908, 23.883], [-0.028, 8.587, 23.894], [-4.54, 10.888, 23.889], [-0.29, 3.528, 23.891], [-2.417, 7.206, 23.888], [-0.148, 10.971, 25.144], [4.103, 3.608, 25.136], [1.977, 7.29, 25.142], [-2.61, 9.547, 25.499], [1.639, 2.185, 25.495], [-0.486, 5.87, 25.5], [-2.476, 12.08, 26.644], [1.773, 4.72, 26.642], [-0.349, 8.402, 26.667], [-4.871, 10.694, 26.746], [-0.623, 3.336, 26.746], [-2.744, 7.017, 26.748], [-0.217, 10.922, 27.933], [4.035, 3.567, 27.924], [1.9, 7.253, 27.932], [-2.534, 9.58, 28.285], [1.719, 2.229, 28.277], [-0.42, 5.918, 28.285]]}, "structure_relaxed_in_r2scan": {"lattice_angstrom": [[4.783, 2.761, 0.0], [-6.377, 11.045, 0.0], [-0.788, -2.938, 45.031]], "species": ["In", "Pd", "Pd", "In", "In", "Pd", "Pd", "Pd", "Pd", "In", "In", "In", "Pd", "Pd", "Pd", "Pd", "Pd", "Pd", "Ga", "Ga", "Ga", "Ga", "Ga", "Ga", "Ga", "Ga", "N", "N", "N", "N", "N", "N", "N", "N", "Ga", "Ga", "Ga", "Ga", "Ga", "Ga", "Ga", "Ga", "N", "N", "N", "N", "N", "N", "N", "N", "Ga", "Ga", "Ga", "Ga", "Ga", "Ga", "Ga", "Ga", "N", "N", "N", "N", "N", "N", "N", "N", "Ga", "Ga", "Ga", "Ga", "Ga", "Ga", "Ga", "Ga", "N", "N", "N", "N", "N", "N", "N", "N", "Ga", "Ga", "Ga", "Ga", "Ga", "Ga", "Ga", "Ga", "N", "N", "N", "N", "N", "N", "N", "N", "Ga", "Ga", "Ga", "Ga", "Ga", "Ga", "Ga", "Ga", "N", "N", "N", "N", "N", "N", "N", "N", "Ga", "Ga", "Ga", "Ga", "Ga", "Ga", "Ga", "Ga", "N", "N", "N", "N", "N", "N", "N", "N", "Ga", "Ga", "Ga", "Ga", "Ga", "Ga", "Ga", "Ga", "N", "N", "N", "N", "N", "N", "N", "N", "Ga", "Ga", "Ga", "Ga", "Ga", "Ga", "Ga", "Ga", "N", "N", "N", "N", "N", "N", "N", "N", "In", "In", "In", "Pd", "Pd", "Pd", "Pd", "Pd", "Pd", "In", "In", "In", "Pd", "Pd", "Pd", "Pd", "Pd", "Pd", "In", "In", "In", "Pd", "Pd", "Pd", "In", "In", "In", "Pd", "Pd", "Pd", "Pd", "Pd", "Pd", "In", "In", "In", "Pd", "Pd", "Pd", "Pd", "Pd", "Pd", "In", "In", "In", "Pd", "Pd", "Pd", "In", "In", "In", "Pd", "Pd", "Pd", "Pd", "Pd", "Pd", "In", "In", "In", "Pd", "Pd", "Pd", "Pd", "Pd", "Pd", "In", "In", "In", "Pd", "Pd", "Pd"], "cartesian_positions_angstrom": [[-1.659, 10.128, -15.487], [-1.901, 5.096, -15.552], [0.241, 1.39, -15.552], [0.504, 6.481, -15.521], [2.646, 2.779, -15.522], [-4.045, 8.746, -15.509], [0.72, 4.133, -14.214], [-1.37, 7.793, -14.086], [-3.541, 11.545, -14.092], [-1.619, 2.789, -13.812], [-3.748, 6.497, -13.718], [-5.847, 10.13, -13.72], [-1.256, 10.359, -12.81], [0.924, 6.689, -12.83], [3.034, 3.038, -12.827], [-1.438, 5.291, -12.787], [0.636, 1.687, -12.781], [-3.543, 9.042, -12.775], [-1.589, 8.32, -10.842], [-3.156, 11.029, -10.837], [-0.018, 0.056, -10.748], [-3.149, 5.48, -10.75], [-0.006, 5.535, -10.703], [1.603, 2.748, -10.695], [0.008, 11.051, -10.704], [-1.571, 2.765, -10.688], [-1.6, 6.49, -10.074], [0.029, 9.179, -10.097], [-4.746, 11.934, -10.071], [-1.602, 12.004, -10.094], [-3.166, 9.214, -10.046], [0.012, 3.689, -10.054], [1.613, 6.414, -10.023], [3.176, 3.705, -10.013], [0.002, 9.196, -8.13], [-1.6, 11.97, -8.127], [-1.602, 6.459, -8.109], [-4.772, 11.948, -8.107], [-3.182, 9.206, -8.096], [0.001, 3.682, -8.083], [1.593, 6.439, -8.068], [3.186, 3.68, -8.061], [-0.004, 11.041, -7.486], [-1.589, 8.288, -7.464], [-3.181, 11.044, -7.463], [-3.188, 5.526, -7.468], [-0.012, 5.525, -7.463], [1.59, 2.748, -7.461], [-6.372, 11.041, -7.465], [-1.592, 2.762, -7.447], [-4.784, 8.282, -5.521], [-3.185, 11.044, -5.507], [-3.19, 5.527, -5.508], [-1.592, 8.286, -5.507], [-1.594, 2.762, -5.493], [-0.006, 5.524, -5.503], [0.004, -0.005, -5.506], [1.592, 2.754, -5.502], [-1.591, 11.963, -4.876], [-4.78, 11.962, -4.874], [0.001, 9.206, -4.877], [-3.19, 9.202, -4.88], [1.592, 6.445, -4.877], [-1.596, 6.445, -4.875], [3.19, 3.678, -4.877], [0.002, 3.683, -4.873], [-1.594, 11.965, -2.917], [-4.783, 11.965, -2.917], [0.0, 9.204, -2.917], [-3.188, 9.204, -2.917], [1.594, 6.443, -2.917], [-1.594, 6.443, -2.917], [3.188, 3.682, -2.917], [0.0, 3.682, -2.917], [-4.783, 8.284, -2.277], [-3.188, 11.045, -2.277], [-3.188, 5.522, -2.277], [-1.594, 8.284, -2.277], [-1.594, 2.761, -2.277], [0.0, 5.522, -2.277], [0.0, 0.0, -2.277], [1.594, 2.761, -2.277], [-4.783, 8.284, -0.32], [-3.188, 11.045, -0.32], [-3.188, 5.522, -0.32], [-1.594, 8.284, -0.32], [-1.594, 2.761, -0.32], [0.0, 5.522, -0.32], [0.0, 0.0, -0.32], [1.594, 2.761, -0.32], [-1.594, 11.965, 0.32], [-4.783, 11.965, 0.32], [0.0, 9.204, 0.32], [-3.188, 9.204, 0.32], [1.594, 6.443, 0.32], [-1.594, 6.443, 0.32], [3.188, 3.682, 0.32], [0.0, 3.682, 0.32], [-1.594, 11.965, 2.277], [-4.783, 11.965, 2.277], [0.0, 9.204, 2.277], [-3.188, 9.204, 2.277], [1.594, 6.443, 2.277], [-1.594, 6.443, 2.277], [3.188, 3.682, 2.277], [0.0, 3.682, 2.277], [-4.783, 8.284, 2.917], [-3.188, 11.045, 2.917], [-3.188, 5.522, 2.917], [-1.594, 8.284, 2.917], [-1.594, 2.761, 2.917], [0.0, 5.522, 2.917], [0.0, 0.0, 2.917], [1.594, 2.761, 2.917], [-4.786, 8.284, 4.879], [-3.188, 11.047, 4.882], [-3.191, 5.528, 4.876], [-1.594, 8.286, 4.882], [-1.593, 2.764, 4.878], [-0.003, 5.526, 4.869], [0.002, -0.003, 4.876], [1.594, 2.759, 4.869], [-1.593, 11.968, 5.515], [-4.785, 11.968, 5.504], [0.002, 9.207, 5.515], [-3.192, 9.204, 5.501], [1.59, 6.446, 5.493], [-1.595, 6.442, 5.504], [3.187, 3.679, 5.493], [0.008, 3.688, 5.494], [3.182, 3.671, 7.447], [1.579, 6.447, 7.447], [0.026, 3.699, 7.45], [-1.593, 6.441, 7.466], [1.591, 0.926, 7.466], [-0.0, 9.208, 7.485], [-1.594, 11.968, 7.486], [-3.2, 9.2, 7.463], [-1.584, 2.77, 8.008], [-1.603, 8.284, 8.072], [-3.195, 11.042, 8.074], [-0.011, 0.017, 8.1], [-3.182, 5.509, 8.101], [-0.006, 11.045, 8.125], [-0.003, 5.53, 8.11], [1.596, 2.76, 8.111], [-1.54, 2.796, 9.917], [-1.642, 8.292, 10.035], [-3.208, 11.004, 10.037], [-0.018, 0.076, 10.065], [-3.136, 5.475, 10.066], [-4.763, 8.3, 10.118], [-0.012, 5.546, 10.105], [1.605, 2.746, 10.106], [0.005, 9.165, 10.614], [-1.63, 11.996, 10.615], [-3.193, 9.204, 10.711], [0.003, 3.688, 10.657], [1.638, 6.374, 10.694], [3.147, 3.76, 10.697], [-1.612, 6.472, 10.695], [-4.77, 11.942, 10.694], [2.244, 4.988, 12.425], [-1.963, 12.374, 12.666], [0.16, 8.7, 12.668], [-2.178, 7.189, 12.701], [-4.44, 11.106, 12.705], [-0.137, 3.614, 12.791], [4.11, 3.664, 13.967], [2.027, 7.268, 13.969], [-0.118, 10.991, 14.044], [-2.6, 9.557, 14.099], [-0.428, 5.881, 14.199], [1.681, 2.232, 14.201], [1.796, 4.732, 15.297], [-2.467, 12.067, 15.333], [-0.359, 8.416, 15.335], [-4.852, 10.707, 15.509], [-2.73, 7.032, 15.507], [-0.588, 3.356, 15.552], [-0.226, 10.928, 16.722], [4.032, 3.57, 16.663], [1.908, 7.248, 16.665], [-2.547, 9.588, 16.956], [1.724, 2.229, 16.989], [-0.408, 5.918, 16.99], [-4.534, 10.892, 18.25], [-0.272, 3.536, 18.27], [-2.414, 7.214, 18.246], [-2.154, 12.272, 18.228], [2.115, 4.914, 18.224], [-0.028, 8.585, 18.23], [-4.42, 8.505, 19.526], [-0.166, 1.139, 19.508], [-2.293, 4.829, 19.508], [-1.956, 9.928, 19.863], [2.296, 2.569, 19.868], [0.174, 6.246, 19.862], [-4.24, 11.063, 20.997], [0.011, 3.7, 21.011], [-2.115, 7.382, 20.993], [-1.849, 12.442, 21.129], [2.402, 5.083, 21.126], [0.276, 8.762, 21.135], [-4.35, 8.546, 22.296], [-0.094, 1.184, 22.284], [-2.224, 4.865, 22.285], [-2.034, 9.876, 22.646], [2.22, 2.522, 22.654], [0.088, 6.203, 22.645], [-2.137, 12.272, 23.883], [2.111, 4.918, 23.883], [-0.016, 8.592, 23.896], [-4.532, 10.893, 23.885], [-0.284, 3.534, 23.891], [-2.411, 7.206, 23.887], [-0.137, 10.974, 25.173], [4.111, 3.613, 25.154], [1.985, 7.297, 25.173], [-2.61, 9.547, 25.523], [1.639, 2.185, 25.524], [-0.487, 5.869, 25.525], [-2.458, 12.088, 26.608], [1.788, 4.73, 26.609], [-0.332, 8.41, 26.636], [-4.855, 10.702, 26.778], [-0.61, 3.346, 26.78], [-2.731, 7.025, 26.786], [-0.221, 10.92, 27.98], [4.033, 3.567, 27.951], [1.895, 7.249, 27.979], [-2.531, 9.574, 28.296], [1.723, 2.233, 28.295], [-0.426, 5.922, 28.297]]}}], "notes_on_the_results": {"notes": ["the search could add or remove atoms at the chemical potentials given, as if from a reservoir, and the interface energy includes what that gained; had the two crystals been their only source, with pure elements left over, the same cells would give 1.86 J/m², or less if those elements reacted in turn"]}, "run_times": ["structure search with the learned potential PET-MAD (234 atoms): 1,285 s on 16 vCPUs (AMD EPYC).", "r²SCAN relaxation in our DFT code (234 atoms): 478 s on 16 vCPUs (Intel Xeon).", "r²SCAN single point in our DFT code (234 atoms): 699 s on 60 vCPUs (AMD EPYC)."]}